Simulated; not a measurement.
{"formula": "La2AlSi2", "space_group": "P4/mbm", "property": "optical response and colour of a metal", "method": {"name": "r²SCAN", "program": "dft", "known_error": "In our tests on 21 metals, its reflectance near 633 nm missed the measured one by 4 percentage points in the median, but by 19 to 28 in copper, TiN and AuAl₂, and in an earlier test by 38 in VN."}, "notes": ["The spectrum is that of independent particles, without local fields or spin–orbit coupling. The free electrons' damping isn't calculated, but taken as 0.1 eV. The transitions between bands are smeared by 0.1 eV, and their lifetimes, which would smooth peaks and dips, are left out.", "A reflectance is a flat surface's at normal incidence, and the colour is that of its mirror reflection in daylight. They and ε are means over polarisations. The film is free-standing and has that mean ε, and the sunlight is AM1.5G. The sphere is far smaller than the wavelength, and a value for a range is a mean over photon energy. The dip is the lowest clear local minimum from 390 to 750 nm, and its place is only rough.", "r²SCAN misplaces the f levels of La, so the transitions from or to them are unreliable.", "The lowest plasmon is taken as the first energy at which ε₁ rises through zero with an ε₂ under 2, or under 5 if that zero is sharp. The strongest peak of energy loss can lie far higher. Over 8 eV ε₁ often grazes zero, so the plasmon can be many eV wide, and another zero could have counted. Its energy hasn't been tested against measurement."], "values": {"unscreened_plasma_energy_of_free_electrons_eV": 3.15, "least_unscreened_plasma_energy_over_polarisations_eV": 2.98, "polarisation_of_plasmon_and_onset": "along c", "lowest_plasmon_eV": 13.87, "interband_onset_eV": null, "reflectance_percent": {"450 nm": 53, "550 nm": 57, "633 nm": 55, "650 nm": 55}, "permittivity_at_633_nm": {"ε1": 6.6, "ε2": 27}, "dip_in_reflectance": {"wavelength_nm": 400, "reflectance_percent": 51}, "interband_ε2": {"0.5 eV": 27, "0.75 eV": 24, "1 eV": 21, "1.25 eV": 22, "1.5 eV": 29, "2 eV": 27, "3 eV": 16, "5 eV": 8.9}, "colour_CIELAB": {"L*": 80, "a*": -2, "b*": 3, "C*": 3}, "sunlight_absorbed_by_an_opaque_piece_percent": 45, "daylight_through_a_10_nm_film_percent": 17, "width_of_hyperbolic_range_eV": 0.0, "absorption_of_a_small_sphere_in_water_um2_per_um3": {"400 to 700 nm": 13, "700 to 1350 nm": 3.9}, "mean_interband_ε2_from_800_to_2500_nm": 24}, "structure": {"cell": {"a": 7.147, "c": 4.644}, "sites": [["La", "4g", 0.1797, 0.6797, 0], ["Al", "2b", 0, 0, 0.5], ["Si", "4h", 0.3814, 0.8814, 0.5]], "relaxed_in": "r²SCAN", "starting_structure": "a calculated one from the Alexandria database"}, "ground_state": {"method": "r²SCAN", "program": "dft", "energy_above_hull_meV_per_atom": 91, "magnetic_order": "none"}, "notes_on_the_results": {"notes": ["The free electrons' plasma energy is 3.15 eV (3.0 across c and 3.5 along c). The plasmon is given for light polarised along c, where the crystal conducts best. That polarisation's ε₁ first rises through zero at 0.86 eV, but with an ε₂ of 15 that is too damped to count as a plasmon. The lowest zero that is sharp, or has little loss, is the plasmon at 13.87 eV.", "Up to 8 eV, the mean ε₂ of the transitions between bands has a local peak of 29 at 1.6 eV. For light polarised along c, the ε₂ of the transitions between bands is already over 1 at 0.3 eV, the lowest energy that is looked at, so no onset is given. A clear window, in which it stays under 1 just above the plasmon, is looked for only where the plasmon lies under 5 eV.", "At 633 nm, depending on the polarisation, it reflects 56% across c and 53% along c, a contrast of 3 points.", "The absorption of a small sphere of it in water has no strong, clear peak between 0.5 and 5 eV, but rises to 58 μm² per μm³ by 5 eV. The sphere's plasmon needs ε₁ near −3.5 and a small ε₂.", "From 4.02 eV to 5.33 eV, ε₁ is negative for one polarisation and positive for another, and that is the widest of several such stretches. But to count as hyperbolic it has to be larger in size than ε₂ in both, and no such range is 0.05 eV wide. Within that stretch it comes nearest at 4.80 eV, where ε is −3.9 + 8.8i across c and 2.6 + 9.1i along c."]}, "run_times": {"this_property": ["r²SCAN single point with independent-particle optics (10 atoms, 250 k-points, 150 bands, k·p interpolation between the k-points): 84 s on 4 vCPUs (AMD EPYC)."]}}